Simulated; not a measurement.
{"formula": "GeS", "space_group": "Pnma", "property": "electric field gradients and quadrupole couplings", "method": {"name": "r²SCAN+rVV10", "program": "dft", "known_error": "In our tests on 74 crystals, 83 quadrupole couplings of various elements lay typically 10% from the measured ones, and within 25% four times in five, though small ones can be far off."}, "notes": ["The gradients are for atoms at rest. Vzz is the tensor's principal value of largest size. A coupling is the size of eQVzz/h, for the isotope's tabulated quadrupole moment Q (Stone, IAEA, INDC(NDS)-0833, 2021).", "The remaining notes are on the crystal's structure and ground state.", "The gap in r²SCAN+rVV10 is typically 20 to 30% too narrow, by our tests."], "structure": {"cell": {"a": 10.574, "b": 3.604, "c": 4.424}, "sites": [["Ge", "4c", 0.1244, 0.25, 0.1302], ["S", "4c", 0.3476, 0.25, 0.9902]], "relaxed_in": "r²SCAN+rVV10", "starting_structure": "a measured one from the Crystallography Open Database"}, "values": {"sites": {"Ge": {"Vzz_1e21_V_per_m2": -9.06, "asymmetry": 0.28, "isotope": "73Ge", "quadrupole_coupling_size_MHz": 43.0, "highest_NQR_line_MHz": 7.11}, "S": {"Vzz_1e21_V_per_m2": -6.31, "asymmetry": 0.06, "Vzz_axis": "at 70° to its shortest bond (to Ge)", "isotope": "33S", "quadrupole_coupling_size_MHz": 10.6, "highest_NQR_line_MHz": 5.29}}}, "ground_state": {"method": "r²SCAN+rVV10", "program": "dft", "energy_above_hull_meV_per_atom": 20, "magnetic_order": "none"}, "notes_on_the_results": {"notes": ["By Löwdin's projections, S's p orbital along the axis of Vzz holds 1.62 electrons, and the two across it 1.41 each on average. These counts move charge from anions to cations, so they compare only between sites with like neighbours, and to about 0.03 electron. They can explain a change of tens of percent in a gradient, but no smaller one."]}, "run_times": {"this_property": ["r²SCAN+rVV10 single point with electric field gradients (8 atoms, 240 k-points): 7 s on 4 vCPUs (AMD EPYC).", "r²SCAN+rVV10 single point (8 atoms, 240 k-points): 8 s on 4 vCPUs (AMD EPYC).", "Together these used 60 vCPU-seconds."]}}